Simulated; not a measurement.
{"formula": "Sc3Zr", "space_group": "Imm2", "property": "orbital make-up of the electronic states", "method": {"name": "r²SCAN, with Löwdin's projections of the states", "program": "our DFT code", "known_error": "In our tests on 61 crystals, our DFT code and VASP agreed within 0.05 eV on a centre and 1 point on a share nine times in ten, but another choice of orbitals often changes a share by 10 to 60% of itself, and typically moves a centre by 0.1 eV, or by 0.3 for an early metal's d and 0.7 for a metal's p."}, "notes": ["Our DFT code projects the states on free atoms' orbitals, made orthogonal by Löwdin's method, and our own script averages over energy, so counts and shares are approximate.", "A shell's centre is the mean energy of the middle 80% of its filled states, over all its element's atoms, and its marks are the means around their 10% and 90% points. Its count includes its share of the bonds, so a formally empty shell has one too.", "Energies are from the Fermi level, and states are counted down to −17 eV. A shell may have gaps between its marks, so its centre is a mean and needn't be a level. Weight in a distant band can pull a mark far out, and the centre too.", "Densities of states are of both spins, and are converged to about 5%, except beside narrow peaks and in dips. Those at the Fermi level are averaged over about 0.1 eV, so beside a steep edge they take in its tail.", "The rest of the states lies in shells that aren't named, such as most elements' outer s, or in no orbital, as between the atoms. Most metals' empty p shells aren't projected on, so their neighbours' counts and shares take in part of that weight.", "The d shell of Sc is wide enough to take in part of the neighbours' states, so its weight in the filled states and at the Fermi level can be too high."], "caution": "The crystal's structure or ground state is in some doubt; see the notes after the results.", "values": {"filled_shells": {"Sc 3d": {"electrons_per_atom": 1.8, "centre_eV": -0.9, "lower_mark_eV": -2.0, "upper_mark_eV": -0.2}, "Zr 4d": {"electrons_per_atom": 3.3, "centre_eV": -0.96, "lower_mark_eV": -2.1, "upper_mark_eV": -0.2}}, "states_at_the_fermi_level_per_eV_per_atom": 1.09, "mean_states_per_eV_per_atom_in_ranges_from_the_fermi_level": {"−1.5 to 0 eV": 1.31, "−0.3 to 0 eV": 1.45, "0 to 0.3 eV": 0.93, "0 to 1.5 eV": 1.39}, "shares_at_the_fermi_level_percent": {"Sc 3d": 59, "Zr 4d": 27, "the rest": 14}, "states_at_the_fermi_level_per_eV_per_atom_of_its_element": {"Sc 3d": 0.86, "Zr 4d": 1.16}}, "structure": {"cell": {"a": 3.273, "b": 10.348, "c": 5.745}, "sites": [["Sc", "2a", 0, 0, 0], ["Sc", "4d", 0, 0.2497, 0.3244], ["Zr", "2b", 0, 0.5, 0.9884]], "relaxed_in": "r²SCAN", "starting_structure": "a calculated one from the Alexandria database"}, "ground_state": {"method": "r²SCAN", "program": "our DFT code", "energy_above_hull_meV_per_atom": 19, "magnetic_order": "ferromagnetic"}, "notes_on_the_results": {"notes": ["Within 1.5 eV of the Fermi level the density of states, per eV and atom and averaged over about 0.1 eV, is highest (2.21) at the upper end of that range. Within 1.5 eV of the Fermi level it is lowest (0.90) at the lower end of that range.", "The remaining notes are on the crystal's structure and ground state.", "DFT often gives a metal weak moments that the real one lacks, so this one's may not be real."]}, "run_times": {"this_property": ["Our DFT code, r²SCAN single point with density of states (4 atoms, 11×11×11 k-mesh, 21×21×21 k-mesh for the density of states, spin-polarised): 93 s on 16 vCPUs (AMD EPYC)."]}}